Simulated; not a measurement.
{"formula": "AgCrTe2", "space_group": "R3m", "property": "Bader charges", "method": {"name": "r²SCAN+rVV10, with Bader's analysis of the density", "program": "our DFT code", "known_error": "In our tests on over 100 crystals, our DFT code's and VASP's mean charges of an element differed by 0.01 e in the median, and by about 0.3 e at most, in perchlorates, where our DFT code's match a calculation with all the electrons."}, "notes": ["A Bader charge is not an oxidation state: in a salt it's usually smaller, and in an alloy it also counts how the atoms share the space.", "Our own script averages the atoms' charges, and gives any maximum of the density on a bond between two like atoms of a non-metal or metalloid to those atoms.", "The values leave out spin–orbit coupling.", "The remaining notes are on the crystal's structure and ground state.", "r²SCAN+rVV10 can choose the wrong magnetic order, or give one to a crystal that really has none."], "caution": "The crystal's structure or ground state is in some doubt; see the notes after the results.", "values": {"mean_charges_e": {"Ag": 0.19, "Cr": 1.03, "Te": -0.61}, "mean_basin_volumes_Å3": {"Ag": 24.5, "Cr": 12.3, "Te": 33.3}}, "structure": {"cell": {"a": 4.055, "c": 21.771}, "sites": [["Ag", "3a", 0, 0, 0], ["Cr", "3a", 0, 0, 0.1455], ["Te", "3a", 0, 0, 0.4091], ["Te", "3a", 0, 0, 0.877]], "relaxed_in": "r²SCAN+rVV10", "starting_structure": "a calculated one from the Materials Project"}, "ground_state": {"method": "r²SCAN+rVV10", "program": "our DFT code", "energy_above_hull_meV_per_atom": 39, "magnetic_order": "antiferromagnetic"}, "notes_on_the_results": {"notes": ["The remaining notes are on the crystal's structure and ground state.", "Calculated moments can open a gap as narrow as this crystal's in one that is really a metal, as r²SCAN's do in TaSe₂, though a real gap may also be wider."]}, "run_times": {"this_property": ["Our DFT code, r²SCAN+rVV10 single point with Bader charges (8 atoms, 1,024 k-points, spin-polarised): 34 s on 16 vCPUs (AMD EPYC)."]}}